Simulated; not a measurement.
{"material": "amorphous Hf₀.₇Ge₀.₃O₂ on monolayer MoSe₂", "family": "amorphous insulators on monolayer channels", "design": {"channel": "MoSe2", "host": "Hf", "guest": "Ge", "share": 0.3, "nitrogen": 0}, "what": "one cell of amorphous Hf₀.₇Ge₀.₃O₂", "formula": "Hf24Ge10O68", "method": "Quenched from the melt with the learned potential PET-MAD, which also gave the vibrations, and relaxed with its cell in r²SCAN (our DFT code). The gap with vibrations is from one snapshot, so its difference from the gap at rest is noisy. A gap is at Γ. It passes over one filled level for every 20 anions, and up to as many empty ones that are spread over fewer than ten atoms. The optical permittivity is from r²SCAN in VASP.", "check_against_measurements": {"summary": "This method failed its check, against 20 barriers for holes by photoemission on MoS₂ and WS₂ of one or more layers. A change of insulator was 1.31 eV off (root mean square), where 0.5 was allowed and predicting no change gives 1.28. The values were 1.0 eV off, and the worst, one each of TiO₂ and ZnO, 2.5 eV. Three changes of channel on silica were 0.95 eV off, against 0.57. Six conduction edges by internal photoemission were from 0.4 eV too low to 1.4 eV too high. These figures are from before hydrogen was tethered to the anions in the melt. The channel's gap, which the barrier for electrons subtracts, is unchecked, as are the density, the permittivity and the bonds.", "properties": {}}, "caveats": ["By our own rule, a cell is partly crystallised if its cations' strongest Bragg peak is over half a perfect crystal's. Glassy ones have 0.15 to 0.4 of it, and some lie between.", "The hybrid's gaps of these glasses can miss those of real films by about 2 eV either way. Silica's is 9.9 eV against a measured 8.9 (Afanas'ev and Stesmans, 2000)."], "quench_ps": 13.8, "partly_crystallised": false, "density_g_cm3": 7.615, "optical_permittivity_zz": 3.747, "gap_ev": {"r2scan": 4.269, "hse06": 5.391, "dielectric_dependent_pbe0": 6.31, "dielectric_dependent_pbe0_with_vibrations": 6.128}, "cations": {"Ge": {"anions_around": 4.5, "median_bond_angstrom": 1.787}, "Hf": {"anions_around": 6.333, "median_bond_angstrom": 2.114}}, "largest_force_left_ev_angstrom": 0.035, "structure_from_learned_potential": {"lattice_angstrom": [[11.019, 0.0, 0.0], [0.0, 11.019, 0.0], [0.0, 0.0, 11.019]], "sites_fractional": [["O", 0.2568, 0.5434, 0.6082], ["O", 0.1051, 0.782, 0.7584], ["O", 0.4746, 0.6723, 0.7183], ["O", 0.5874, 0.8353, 0.5041], ["Hf", 0.6727, 0.076, 0.0218], ["O", 0.3052, 0.9439, 0.3325], ["O", 0.3451, 0.2213, 0.9361], ["O", 0.66, 0.3987, 0.1676], ["O", 0.0641, 0.6473, 0.9809], ["Hf", 0.1834, 0.2119, 0.8501], ["Ge", 0.8215, 0.8295, 0.8897], ["Ge", 0.8066, 0.4025, 0.6233], ["O", 0.0481, 0.2998, 0.7505], ["O", 0.6813, 0.74, 0.2675], ["Ge", 0.4836, 0.2644, 0.8779], ["O", 0.0549, 0.5509, 0.7351], ["O", 0.7566, 0.5024, 0.9929], ["Ge", 0.5617, 0.4373, 0.4954], ["Hf", 0.9761, 0.0516, 0.9719], ["O", 0.844, 0.7391, 0.5215], ["O", 0.352, 0.5578, 0.3389], ["O", 0.9427, 0.4657, 0.5703], ["O", 0.8998, 0.6965, 0.1312], ["O", 0.7893, 0.9944, 0.9057], ["Hf", 0.4482, 0.8359, 0.6506], ["O", 0.2759, 0.5951, 0.8728], ["Hf", 0.8586, 0.7384, 0.3349], ["Hf", 0.6962, 0.2991, 0.3154], ["O", 0.1594, 0.3267, 0.2313], ["O", 0.1518, 0.6166, 0.1967], ["O", 0.8345, 0.0628, 0.6136], ["O", 0.7775, 0.1459, 0.3808], ["O", 0.3454, 0.8929, 0.7971], ["O", 0.1503, 0.478, 0.4141], ["Hf", 0.3857, 0.5244, 0.7466], ["Ge", 0.2569, 0.6161, 0.4638], ["O", 0.3403, 0.1862, 0.2865], ["Ge", 0.931, 0.1846, 0.6912], ["Hf", 0.0635, 0.7951, 0.1143], ["Hf", 0.5266, 0.72, 0.3854], ["Hf", 0.1234, 0.4035, 0.6103], ["O", 0.5983, 0.9247, 0.7059], ["Hf", 0.9416, 0.076, 0.4515], ["O", 0.9631, 0.8643, 0.9638], ["O", 0.0493, 0.9621, 0.5555], ["Hf", 0.5985, 0.8066, 0.1133], ["Hf", 0.3313, 0.9354, 0.9798], ["Hf", 0.1609, 0.8954, 0.4255], ["Hf", 0.0402, 0.4817, 0.2583], ["O", 0.4923, 0.4289, 0.8758], ["O", 0.844, 0.1748, 0.0292], ["O", 0.8075, 0.2824, 0.7266], ["O", 0.063, 0.9879, 0.1207], ["O", 0.2635, 0.3078, 0.5002], ["O", 0.4721, 0.4054, 0.6173], ["O", 0.8738, 0.6631, 0.8618], ["O", 0.8306, 0.8205, 0.7291], ["O", 0.7068, 0.3577, 0.5026], ["O", 0.244, 0.1233, 0.696], ["O", 0.0087, 0.0812, 0.7879], ["O", 0.0167, 0.828, 0.2929], ["O", 0.8, 0.9313, 0.3968], ["Hf", 0.3332, 0.6327, 0.15], ["Ge", 0.9002, 0.5942, 0.0052], ["O", 0.6099, 0.5727, 0.441], ["Hf", 0.307, 0.3646, 0.333], ["O", 0.5114, 0.3461, 0.373], ["O", 0.7501, 0.5365, 0.6835], ["O", 0.0921, 0.2001, 0.016], ["O", 0.9128, 0.5705, 0.3399], ["O", 0.4448, 0.1041, 0.4996], ["O", 0.5056, 0.6551, 0.039], ["O", 0.5232, 0.9558, 0.0195], ["O", 0.6073, 0.2434, 0.9752], ["O", 0.7045, 0.7723, 0.9771], ["O", 0.5465, 0.9781, 0.3067], ["O", 0.5085, 0.196, 0.7412], ["O", 0.7336, 0.9503, 0.1528], ["O", 0.6543, 0.1597, 0.1992], ["O", 0.0863, 0.0727, 0.3419], ["Ge", 0.4118, 0.0568, 0.3522], ["Hf", 0.8223, 0.3477, 0.0807], ["O", 0.2702, 0.3533, 0.7407], ["O", 0.3847, 0.7165, 0.4991], ["O", 0.9682, 0.4578, 0.0734], ["O", 0.1801, 0.0136, 0.899], ["Hf", 0.7368, 0.9039, 0.5967], ["O", 0.3031, 0.0517, 0.1072], ["Hf", 0.1717, 0.9469, 0.7172], ["Hf", 0.1695, 0.1361, 0.1817], ["Hf", 0.5606, 0.4861, 0.0381], ["Ge", 0.7025, 0.0235, 0.2954], ["O", 0.9909, 0.2259, 0.5431], ["O", 0.1414, 0.7194, 0.4555], ["O", 0.2787, 0.9063, 0.5753], ["O", 0.4415, 0.7583, 0.2261], ["Ge", 0.132, 0.6477, 0.8374], ["O", 0.2513, 0.7918, 0.0606], ["O", 0.8692, 0.3378, 0.2546], ["Hf", 0.8956, 0.6429, 0.6724], ["Hf", 0.3764, 0.2196, 0.619], ["O", 0.4038, 0.4631, 0.1325]]}, "structure_after_r2scan": {"lattice_angstrom": [[10.562, -0.209, -0.091], [-0.209, 11.144, -0.025], [-0.091, -0.025, 11.302]], "sites_fractional": [["O", 0.2559, 0.5389, 0.6063], ["O", 0.0924, 0.7728, 0.7522], ["O", 0.4842, 0.6718, 0.713], ["O", 0.5827, 0.8416, 0.5044], ["Hf", 0.6772, 0.0724, 0.0248], ["O", 0.3035, 0.9434, 0.34], ["O", 0.3664, 0.2037, 0.9263], ["O", 0.6458, 0.3945, 0.1681], ["O", 0.0655, 0.6436, 0.9794], ["Hf", 0.1913, 0.2071, 0.8488], ["Ge", 0.8162, 0.8236, 0.8891], ["Ge", 0.8104, 0.4056, 0.6201], ["O", 0.0504, 0.2988, 0.7571], ["O", 0.6823, 0.7461, 0.2743], ["Ge", 0.5042, 0.2658, 0.8684], ["O", 0.0486, 0.5444, 0.7432], ["O", 0.7431, 0.4957, 0.9919], ["Ge", 0.5678, 0.4479, 0.4918], ["Hf", 0.981, 0.046, 0.9695], ["O", 0.8473, 0.7443, 0.527], ["O", 0.3541, 0.5678, 0.341], ["O", 0.9519, 0.4639, 0.5637], ["O", 0.8913, 0.6909, 0.1231], ["O", 0.788, 0.9884, 0.9103], ["Hf", 0.4466, 0.8333, 0.6539], ["O", 0.2837, 0.5976, 0.8639], ["Hf", 0.8604, 0.7349, 0.3484], ["Hf", 0.6926, 0.3011, 0.3132], ["O", 0.15, 0.3227, 0.2324], ["O", 0.1415, 0.6187, 0.1976], ["O", 0.8314, 0.0687, 0.6127], ["O", 0.7811, 0.1539, 0.3811], ["O", 0.3409, 0.8855, 0.7995], ["O", 0.1494, 0.477, 0.4046], ["Hf", 0.3928, 0.5229, 0.7425], ["Ge", 0.2461, 0.6127, 0.4649], ["O", 0.3385, 0.1889, 0.2877], ["Ge", 0.9281, 0.186, 0.6938], ["Hf", 0.0581, 0.7923, 0.1145], ["Hf", 0.5186, 0.7238, 0.3872], ["Hf", 0.1233, 0.3932, 0.6131], ["O", 0.6011, 0.9274, 0.7061], ["Hf", 0.9475, 0.0833, 0.4551], ["O", 0.9663, 0.8592, 0.9604], ["O", 0.0452, 0.9613, 0.5547], ["Hf", 0.602, 0.8051, 0.1195], ["Hf", 0.3308, 0.9374, 0.9819], ["Hf", 0.1559, 0.8894, 0.4306], ["Hf", 0.027, 0.4752, 0.2536], ["O", 0.4934, 0.4271, 0.878], ["O", 0.8555, 0.1707, 0.0323], ["O", 0.8031, 0.2856, 0.7183], ["O", 0.0592, 0.9853, 0.1215], ["O", 0.2631, 0.3093, 0.4997], ["O", 0.4812, 0.4117, 0.6136], ["O", 0.8624, 0.6597, 0.8617], ["O", 0.8293, 0.8215, 0.7321], ["O", 0.7119, 0.3648, 0.494], ["O", 0.2492, 0.1195, 0.6968], ["O", 0.007, 0.0826, 0.7876], ["O", 0.0195, 0.8235, 0.292], ["O", 0.8069, 0.9387, 0.3985], ["Hf", 0.3266, 0.6342, 0.1557], ["Ge", 0.8935, 0.5887, 0.0014], ["O", 0.6143, 0.5857, 0.4435], ["Hf", 0.3031, 0.3692, 0.3324], ["O", 0.5081, 0.359, 0.3709], ["O", 0.7517, 0.5369, 0.6753], ["O", 0.1074, 0.1944, 0.0126], ["O", 0.9039, 0.569, 0.3361], ["O", 0.4494, 0.1159, 0.4953], ["O", 0.5025, 0.6497, 0.0528], ["O", 0.525, 0.9495, 0.0237], ["O", 0.631, 0.2446, 0.969], ["O", 0.6945, 0.7715, 0.9769], ["O", 0.5486, 0.9887, 0.3084], ["O", 0.5264, 0.2081, 0.7312], ["O", 0.74, 0.954, 0.1566], ["O", 0.6638, 0.1637, 0.1935], ["O", 0.0855, 0.0722, 0.3421], ["Ge", 0.4116, 0.063, 0.3535], ["Hf", 0.8057, 0.3388, 0.0747], ["O", 0.2809, 0.3485, 0.7388], ["O", 0.3759, 0.7194, 0.5022], ["O", 0.9598, 0.4538, 0.0691], ["O", 0.1785, 0.0109, 0.8966], ["Hf", 0.7399, 0.9053, 0.5971], ["O", 0.307, 0.0489, 0.1103], ["Hf", 0.1695, 0.9439, 0.718], ["Hf", 0.1701, 0.1341, 0.181], ["Hf", 0.5461, 0.4828, 0.0444], ["Ge", 0.7113, 0.0283, 0.2953], ["O", 0.0028, 0.229, 0.5523], ["O", 0.1264, 0.7147, 0.4662], ["O", 0.2783, 0.9066, 0.5801], ["O", 0.4395, 0.7654, 0.2279], ["Ge", 0.1323, 0.6456, 0.8386], ["O", 0.2512, 0.7924, 0.0609], ["O", 0.8665, 0.3422, 0.247], ["Hf", 0.9027, 0.6524, 0.6785], ["Hf", 0.3811, 0.2233, 0.616], ["O", 0.3834, 0.4612, 0.1386]]}, "run_times": ["r²SCAN and HSE06 on the channel in our DFT code, 2 runs (3 to 12 atoms): 10 to 58 s each on 16 vCPUs (AMD EPYC).", "melt, quench and vibrations of the glass with PET-MAD, 6 runs (102 atoms): 838 to 933 s each on 4 vCPUs (Intel Xeon).", "r²SCAN relaxation of the glass in our DFT code, 6 runs (102 atoms): 213 to 309 s each on 16 vCPUs (AMD EPYC).", "levels of the glass in our DFT code, once with HSE06 and twice with dielectric-dependent PBE0, 6 runs (102 atoms): 456 to 827 s each on 16 vCPUs (AMD EPYC, Intel Xeon).", "melt and quench of the film with PET-MAD, 16 runs (132 atoms): 987 to 2,175 s each on 4 vCPUs (AMD EPYC, Intel Xeon).", "relaxation of the sheet on the film with PET-MAD and D3, 16 runs (168 atoms): 378 to 940 s each on 4 vCPUs (AMD EPYC, Intel Xeon).", "r²SCAN+rVV10 relaxation of the stack in our DFT code, 16 runs (168 atoms): 111 to 201 s each on 16 vCPUs (AMD EPYC)."]}